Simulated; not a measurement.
{"formula": "SiC", "space_group": "F-43m", "property": "relaxed structure and ground state", "method": {"name": "HSEsol", "program": "dft", "in_general": "The crystal is relaxed with density functional theory in a plane-wave PAW code, using HSEsol, a hybrid of PBEsol with a quarter of exact exchange at short range, with spin. DFT starts from a learned potential's guess (PET-MAD or PET-OMat) where that lies near the starting structure, and from the starting structure too where the guess goes far. A few collinear magnetic orders are tried wherever a moment survives, and the relaxation keeps the starting symmetry unless such an order lowers it. All this is at 0 K, for perfectly ordered crystals, without zero-point energy, spin–orbit coupling, a Hubbard U or long-range dispersion forces. Here r²SCAN relaxes each crystal first and searches its magnetic orders. HSEsol then relaxes it again on a coarser k-mesh, and its energy is corrected to the usual mesh by the change that r²SCAN shows between the two. In HSE06, where we tested it, that leaves an error of about 2 meV per atom in an insulator, and up to 20 in a metal. Where both functionals give a crystal no moments and a gap of over 0.15 eV, and r²SCAN shows that the coarser mesh displaces its structure, that is corrected in the same way.", "caveats": ["HSEsol keeps HSE06's screening length, which HSE06's authors chose partly by its agreement with 13 solids' measured band gaps, and this crystal may have been among them."]}, "structure": {"cell": {"a": 4.334}, "sites": [["Si", "4a", 0, 0, 0], ["C", "4c", 0.25, 0.25, 0.25]], "relaxed_in": "HSEsol", "starting_structure": "a measured one from the Crystallography Open Database", "before_relaxation": {"space_group": "F-43m", "cell": {"a": 4.358}, "sites": [["Si", "4a", 0, 0, 0], ["C", "4c", 0.25, 0.25, 0.25]]}}, "values": {"volume_Å3_per_atom": 10.18, "density_g_per_cm3": 3.27, "formation_energy_eV_per_atom": -0.311, "band_gap_eV": 2.16, "least_direct_gap_eV": 5.69, "magnetic_order": "none"}, "measured": ["Measured at an unlisted temperature: a = 4.358 Å (Burdick and Owen, Journal of the American Chemical Society, 1918; COD 1011031). Cells that old were often given in kX units, and so may be 0.2% too short. The relaxed volume is 1.6% smaller."], "notes_on_the_results": {"notes": ["Relaxed SiC: space group F-43m, 2 atoms in the primitive cell, 10.18 Å³ per atom, 3.27 g/cm³", "Neighbours: Si has 4 C at 1.88 Å [SiC₄ tetrahedron]. C has 4 Si at 1.88 Å. The shortest Si–Si distance is 3.06 Å.", "Formation energy: −0.311 eV per atom, from Si (space group Fd-3m) and graphite (space group P6_3/mmc).", "Magnetism: no moments.", "r²SCAN had relaxed the crystal to 10.33 Å³ per atom.", "Band gap (HSEsol): 2.16 eV, indirect, from Γ to X. The least direct gap is 5.69 eV, at X. On this structure r²SCAN's gap is 1.70 eV, and its least direct gap is 5.07 eV."]}, "run_times": {"this_calculation": ["r²SCAN single point, 4 runs (2 atoms): from 1 s (12×12×12 k-mesh) to 2 s (432 k-points, spin-polarised) on 4 vCPUs, summing to 5 s.", "r²SCAN relaxation (2 atoms, 432 k-points, 4 steps): 1 s on 4 vCPUs (Intel Xeon 6975P-C).", "HSEsol relaxation (2 atoms, 6×6×6 k-mesh, 4 steps): 5 s on 16 vCPUs (Intel Xeon).", "r²SCAN single point with band energies, 4 runs (2 atoms, 432 k-points): from 1 s (bands at 108 k-points) to 3 s (bands at 17 k-points) on 4 vCPUs (Intel Xeon), summing to 7 s.", "HSEsol single point with band energies (2 atoms, 432 k-points, bands at 1 k-point): 3 s on 16 vCPUs (Intel Xeon).", "Together these used 3.0 vCPU-minutes."]}}